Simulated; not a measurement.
{"reaction": "[VOCl(OH)(H₂O)₃]⁺ + Cl⁻ + H⁺ ⇌ [VOCl₂(H₂O)₃]⁺ + H₂O", "what": "Exchange of hydroxide, oxide or water for Cl⁻, and a proton, to give V(V) with 2 × chloride, at a net charge of +1", "ligand": {"name": "chloride", "as_a_neutral_molecule": "HCl", "SMILES_without_its_movable_protons,_and_with_its_donors_numbered": "[Cl-:1]"}, "about": "An equilibrium in water at 25 °C and infinite dilution, of the sort that decides what wet etches, cleans and polishes dissolve and keep in solution. A complex here has one central atom, and is given in its lowest form found, with whatever number of bound waters that has. Ions and ligands are crossed to fill series, so many of these species would really precipitate, polymerise or react further, or form too slowly to be seen, and none of that is considered.", "series": ["Exchange of hydroxide, oxide or water for Cl⁻, and a proton, to give M(V) with 2 × chloride, at a net charge of +1", "Exchange of hydroxide, oxide or water for L, with a charge of −1, and a proton, to give V(V) with 2 × L, at a net charge of +1", "Exchange of hydroxide, oxide or water for Cl⁻, and a proton, to give V(V) with n × chloride, at a net charge of +1", "Exchange of hydroxide, oxide or water for Cl⁻, and a proton, to give V(V) with 2 × chloride, at a net charge of q"], "method": {"solvent": "There are two models of the water, both inside a continuum. The fuller one gives each solute 12 explicit outer waters, beyond any that are bound to its centre. The other has no outer waters. The continuum has no hydrogen bonds, and hydrates small or highly charged ions too weakly, so without outer waters a reaction that neutralises charge is often too favourable by many powers of ten.", "structures": "The learned potential OrbMol-v2, with a cheap continuum and corrections from DFT, searched the number of bound waters, the donors, the protons' places, the shape and the conformation. The lowest forms were then relaxed in B3LYP-D4 by PySCF, in C-PCM water with SMD's radii, with def2-SVP on H to F, def2-TZVP on heavier atoms (less the main groups' f functions), and diffuse functions on N, chalcogens and halogens. They were ranked by their free energy in ωB97M-V, the main method, less 8 kJ/mol for each bound water, which is our estimate of its gain from outer waters. The lowest was given outer waters, as were any close second and any likely form with one or two more bound waters, which may last only among outer ones. The lowest of those was then taken, by that method and the potential's vibrations, or by DFT's own where those were in doubt. It's used in every method. The model with no outer waters uses the form from which that cluster was begun, which needn't be its own lowest. Except under its clusters, a species is described below as it is with no outer waters.", "outer_waters": "The learned potential searched about 250 arrangements of the outer waters on that form, and B3LYP-D4 relaxed the whole of the likeliest cluster in which the solute keeps its protons and ligands. Its vibrations are from one-sided differences of DFT's forces, less the potential's estimate of their anharmonic error. A solute X has the chemical potential of X(H₂O)₁₂, less that of (H₂O)₁₂ at a twelfth of the liquid's concentration. One minimum so stands for the liquid's many arrangements. Bound waters may come off as it relaxes, which leaves more than 12 outer ones, and those further ones are subtracted at water's own chemical potential. The solute's conformation isn't searched again among the waters, so it may keep an inner hydrogen bond that they would really open. A free ligand, or an ion with only water's ligands, usually has the mean of two or three independent searches. Any CCSD(T) value with outer waters is ωB97M-V's, plus what CCSD(T) changes in the reaction without them, in which each proton is for this counted as H₃O⁺ less H₂O. There is none if a species has another form among the waters.", "free_energies": "All methods share the terms for nuclear motion: a rigid rotor with B3LYP-D4's unscaled harmonic vibrations, from differences of its forces, with Grimme's free-rotor entropy for modes under about 100 cm⁻¹. Small imaginary wavenumbers, which waters' nearly free turns often give, count as real. The terms include the spin's multiplicity and the symmetry number, which for a complex and its clusters is that of its donors on the nearest ideal polyhedron, halved if it's chiral and its ligand isn't. A linear complex has the whole molecule's, if that is larger. Other forms, conformers and orbital degeneracy aren't counted. Solutes are at 1 mol/L, and water is the pure liquid.", "stand_ins": "So it searched again, with a closed-shell element standing in for the centre, for the outer waters of [VOCl(OH)(H₂O)₃]⁺, and for the outer waters of [VOCl₂(H₂O)₃]⁺. DFT relaxed both results with the real element, and the second was taken if it was clearly lower or a new form.", "energies": "Final energies are single points by PySCF, in the def2-TZVPD basis with density fitting, in SMD's continuum of water at 25 °C, with SMD18's radii for Br and I and at least 2 Å for each metal. Elements past Kr have def2's scalar-relativistic core potentials, and there is no other relativity, no spin–orbit coupling and no counterpoise correction. The second continuum is C-PCM, with 1.2 times the van der Waals radii (1.32 Å for H, and at least 2.4 Å for metals) and no surface tensions. The values in a vacuum are on the same structures. There most ions with two or more negative charges don't bind their last electrons, which only the basis holds in. CCSD(T) is a composite estimate of its basis limit in a vacuum, with ωB97M-V's solvation energy added: Hartree–Fock in quadruple zeta, MP2's correlation extrapolated from triple and quadruple zeta (both by PySCF), and Psi4's DLPNO-CCSD(T) less its local MP2 in triple zeta, with its normal cut-offs, but for a tight one on pairs and looser ones on triples. The bases are jun-cc-pV(n+d)Z for H, B to F and Al to Cl, cc-pwCVnZ for the d block, and aug-cc-pwCVnZ less its highest diffuse shell for the heavier p block, with core potentials from Cu on. The d block's outer cores and the heavier p block's d shells are correlated, and other cores are frozen. On 14 small reactions of ours, the local approximation was 0.014 eV (0.6% of their mean size) from canonical CCSD(T) on average, and at most 0.04 eV (3%), and bound every complex a little too weakly. The local approximation can err more for a metal's oxo ions than for other species. On seven such reactions it was within 0.04 eV of canonical CCSD(T) for four, and off by 1.0, 2.2 and 2.3 powers of ten for the rest, the last being for HMnO₄'s pKa with no outer waters, which it puts at −2.0 against the canonical −4.3 (about 50% off).", "water": "With outer waters, a water molecule's chemical potential is the step from (H₂O)₁₂ to (H₂O)₁₃, by the means of about 16 searches of each. Without them, it's that of one molecule in the continuum, at 55.34 mol/L.", "protons": "With outer waters, the proton's chemical potential is calculated, as the step from (H₂O)₁₂ to H⁺(H₂O)₁₂. Without them it isn't calculated: its hydration free energy is −1112.5 kJ/mol, which Tissandier and colleagues derived from measurements (as given by Kelly, Cramer and Truhlar, J. Phys. Chem. B 111, 408).", "properties": "Charges, spins and Wiberg's bond orders are of ωB97M-V's orbitals in SMD, in intrinsic atomic orbitals that are built on the free atoms' Hartree–Fock orbitals. The frontier levels are that calculation's too, where the lowest empty one is often a diffuse state, and the dipole is about the centre of mass.", "tests": "Of 464 species that were searched again with twice the starts, 13 came out over 14 kJ/mol lower with outer waters, which is 2.5 powers of ten in a constant, and 13 as much higher. The largest fall was 25 kJ/mol. Of 925 searches of outer waters on ions that had several, 1 ended over 25 kJ/mol above their middle one, or the lower of two. Such a stray is left out, but wouldn't be noticed in a complex with a ligand, which nearly always has only one. In 189 reactions with no outer waters, ωB97M-V/def2-QZVPPD was 2.9 kJ/mol from the main method on average (4.2% of their free energies' mean size). In 189 reactions with no outer waters, ωB97M-V by Psi4 was 0.9 kJ/mol from the main method on average (1.3% of their free energies' mean size).", "runs": "The runs below include those on rival forms, whose warnings needn't apply to the forms that are used."}, "results": [{"model": "with 12 outer waters", "equation": "[VOCl(OH)(H₂O)₃]⁺ + Cl⁻ + H⁺ ⇌ [VOCl₂(H₂O)₃]⁺ + H₂O", "known_error": "We found too few measured constants of this sort to check it. As a rough guide, this is the check of our binding constants. Against 553 binding constants that were measured, or follow from measured constants, ωB97M-V's values with 12 outer waters were 2.5 powers of ten off on average (50% of their mean size), with a mean error of +1.8.", "scatter": "Independent searches of one solute's outer waters scatter by about 6 kJ/mol, which here is a standard deviation of about 1.5 in the value.", "log₁₀ K of exchange": {"ωB97M-V": -6.6, "PBE0-D3(BJ)": -7.2, "r²SCAN-D4": -7.5, "CCSD(T)": -3.5}, "agreement": "The 4 methods agree in sign, and span 4.0, or 61% of ωB97M-V's value. They share the structures and the model of the water, whose errors aren't in that spread."}, {"model": "with no outer waters", "equation": "[VOCl(OH)(H₂O)₃]⁺ + Cl⁻ + H⁺ ⇌ [VOCl₂(H₂O)₃]⁺ + H₂O", "known_error": "We found too few measured constants of this sort to check it. As a rough guide, this is the check of our binding constants. Against 553 binding constants that were measured, or follow from measured constants, ωB97M-V's values with no outer waters were 9.3 powers of ten off on average (185% of their mean size), with a mean error of +9.3.", "log₁₀ K of exchange": {"ωB97M-V": -3.8, "PBE0-D3(BJ)": 0.2, "r²SCAN-D4": -1.2, "LC-ωPBE-D3(BJ)": -1.0, "CCSD(T)": 1.0}, "agreement": "The 5 methods differ in sign, and span 4.8, or 126% of ωB97M-V's value. They share the structures and the model of the water, whose errors aren't in that spread.", "in_another_continuum": {"ωB97M-V in C-PCM": -8.6}}], "free_energy's_parts_kJ_per_mol": {"ωB97M-V energy in a vacuum": -1400.1, "ωB97M-V SMD solvation": 261.8, "the protons' cited hydration": 1112.5, "B3LYP-D4 nuclear motion, with spin and symmetry": 47.3, "total with no outer waters": 21.5, "ωB97M-V change to the model with outer waters": 16.4, "total with 12 outer waters": 37.8}, "species": [{"species": "[VOCl(OH)(H₂O)₃]⁺", "spin": "singlet", "coordination_number": 6, "shape": "distorted octahedral", "opposite_each_other": ["Cl and H₂O", "H₂O and O", "H₂O and OH"], "bonds_to_the_centre": [{"donor": "Cl", "B3LYP-D4_lengths_Å": [2.244], "ωB97M-V_bond_orders": [0.79]}, {"donor": "O", "B3LYP-D4_lengths_Å": [1.562], "ωB97M-V_bond_orders": [2.19]}, {"donor": "OH", "B3LYP-D4_lengths_Å": [1.76], "ωB97M-V_bond_orders": [1.13]}, {"donor": "H₂O", "B3LYP-D4_lengths_Å": [2.076, 2.108, 2.287], "ωB97M-V_bond_orders": [0.33, 0.3, 0.16]}], "ωB97M-V_charges_e": {"V": 1.4, "Cl": -0.41, "H₂O, on average": 0.18, "O": -0.33, "OH": -0.21}, "most_positive_proton": {"on": "O", "ωB97M-V_charge_e": 0.454, "B3LYP-D4_bond_length_Å": 0.973}, "ωB97M-V_levels_eV": {"highest filled": -11.065, "lowest empty": -1.722}, "ωB97M-V_dipole_D": 15.4, "ωB97M-V_SMD_solvation_energy_kJ_per_mol": -389.7, "CCSD_T1_diagnostic": 0.0289, "B3LYP-D4_zero_point_energy_kJ_per_mol": 246.7, "symmetry_number": 0.5, "searched": {"relaxations by the learned potential": 264, "constitutions ranked by DFT": 12, "forms that DFT began to relax": 6}, "other_forms": [{"form": "[VOCl(OH)(H₂O)₂]⁺", "spin": "singlet", "shape": "square pyramidal", "donors": {"Cl": 1, "H₂O": 2, "O": 1, "OH": 1}, "free_energy_above_it_with_no_outer_waters_kJ_per_mol": {"ωB97M-V": 19.6, "PBE0-D3(BJ)": 15.0, "r²SCAN-D4": 21.5, "LC-ωPBE-D3(BJ)": 14.9}}], "its_clusters_with_outer_waters": [{"hydrogen_bonds_given_to_the_outer_waters": 6, "hydrogen_bonds_taken_from_them": 3, "ωB97M-V_charge_on_them_e": 0.52, "B3LYP-D4_bonds_to_the_centre_Å": {"Cl": [2.37], "O": [1.57], "OH": [1.743], "H₂O": [1.971, 2.025, 2.356]}, "ωB97M-V_chemical_potential_less_that_with_no_outer_waters_kJ_per_mol": -33.0}]}, {"species": "Cl⁻", "spin": "singlet", "ωB97M-V_most_negative_donor's_charge_e": -1.0, "ωB97M-V_levels_eV": {"highest filled": -8.9, "lowest empty": 2.17}, "ωB97M-V_dipole_D": 0.0, "ωB97M-V_SMD_solvation_energy_kJ_per_mol": -269.7, "CCSD_T1_diagnostic": 0.0066, "B3LYP-D4_zero_point_energy_kJ_per_mol": 0.0, "symmetry_number": 1, "its_clusters_with_outer_waters": [{"hydrogen_bonds_given_to_the_outer_waters": 0, "hydrogen_bonds_taken_from_them": 4, "ωB97M-V_charge_on_them_e": -0.25, "ωB97M-V_chemical_potential_less_that_with_no_outer_waters_kJ_per_mol": -32.2}, {"hydrogen_bonds_given_to_the_outer_waters": 0, "hydrogen_bonds_taken_from_them": 4, "ωB97M-V_charge_on_them_e": -0.27, "ωB97M-V_chemical_potential_less_that_with_no_outer_waters_kJ_per_mol": -30.5}, {"hydrogen_bonds_given_to_the_outer_waters": 0, "hydrogen_bonds_taken_from_them": 4, "ωB97M-V_charge_on_them_e": -0.26, "ωB97M-V_chemical_potential_less_that_with_no_outer_waters_kJ_per_mol": -31.9}]}, {"species": "[VOCl₂(H₂O)₃]⁺", "spin": "singlet", "coordination_number": 6, "shape": "distorted octahedral", "opposite_each_other": ["Cl and H₂O", "Cl and H₂O", "H₂O and O"], "bonds_to_the_centre": [{"donor": "Cl", "B3LYP-D4_lengths_Å": [2.209, 2.209], "ωB97M-V_bond_orders": [0.92, 0.93]}, {"donor": "O", "B3LYP-D4_lengths_Å": [1.554], "ωB97M-V_bond_orders": [2.25]}, {"donor": "H₂O", "B3LYP-D4_lengths_Å": [2.076, 2.084, 2.266], "ωB97M-V_bond_orders": [0.34, 0.34, 0.17]}], "ωB97M-V_charges_e": {"V": 1.31, "Cl, on average": -0.32, "H₂O, on average": 0.2, "O": -0.27}, "most_positive_proton": {"on": "O", "ωB97M-V_charge_e": 0.457, "B3LYP-D4_bond_length_Å": 0.974}, "ωB97M-V_levels_eV": {"highest filled": -11.089, "lowest empty": -2.64}, "ωB97M-V_dipole_D": 14.87, "ωB97M-V_SMD_solvation_energy_kJ_per_mol": -366.7, "CCSD_T1_diagnostic": 0.0298, "B3LYP-D4_zero_point_energy_kJ_per_mol": 217.0, "symmetry_number": 1, "searched": {"relaxations by the learned potential": 264, "constitutions ranked by DFT": 18, "forms that DFT began to relax": 6}, "other_forms": [{"form": "[VOCl₂(H₂O)₂]⁺", "spin": "singlet", "shape": "square pyramidal", "donors": {"Cl": 2, "H₂O": 2, "O": 1}, "free_energy_above_it_with_no_outer_waters_kJ_per_mol": {"ωB97M-V": 17.2, "PBE0-D3(BJ)": 13.4, "r²SCAN-D4": 20.1, "LC-ωPBE-D3(BJ)": 13.7}}], "B3LYP-D4_harmonic_wavenumbers_cm⁻¹": "93 121 138 151 161 191 192 227 246 257 270 282 312 320 380 392 400 426 526 591 634 737 814 1092 1566 1606 1635 3695 3706 3743 3776 3779 3816", "B3LYP-D4_atoms_Å": "V 0.000 0.000 0.000; Cl -0.535 -0.494 2.086; Cl 1.810 -1.257 -0.154; O -1.118 -1.849 -0.683; O 0.608 1.419 0.182; O -1.944 0.704 -0.265; O 0.009 0.153 -2.070; H -0.749 -2.719 -0.461; H -2.071 -1.916 -0.503; H -2.034 1.672 -0.198; H -2.423 0.438 -1.070; H -0.235 1.022 -2.436; H -0.537 -0.515 -2.524", "its_clusters_with_outer_waters": [{"hydrogen_bonds_given_to_the_outer_waters": 6, "hydrogen_bonds_taken_from_them": 1, "ωB97M-V_charge_on_them_e": 0.57, "B3LYP-D4_bonds_to_the_centre_Å": {"Cl": [2.25, 2.289], "O": [1.565], "H₂O": [1.96, 2.029, 2.178]}, "ωB97M-V_chemical_potential_less_that_with_no_outer_waters_kJ_per_mol": -50.2}], "the_first_cluster's_B3LYP-D4_atoms_Å": "V 0.000 0.000 0.000; Cl 0.256 1.327 1.848; Cl 1.821 -1.265 0.383; O -0.972 -1.460 1.290; O 0.624 0.956 -1.071; O -1.861 0.806 -0.042; O -0.759 -1.211 -1.342; H -0.471 -2.147 1.793; H -1.785 -1.248 1.817; H -2.370 1.108 0.759; H -2.550 0.420 -0.675; H -1.024 -0.793 -2.230; H -1.520 -1.827 -1.070; O -3.626 1.521 1.807; H -3.642 2.381 2.252; H -4.430 1.480 1.234; O -3.197 -1.003 2.744; H -3.419 -0.059 2.580; H -2.902 -1.095 3.680; O 0.228 -3.320 2.862; H 0.830 -4.006 2.537; H -0.570 -3.780 3.233; O -2.873 -2.668 -0.919; H -3.148 -2.997 -0.029; H -2.950 -3.426 -1.548; O -1.705 -0.045 -3.448; H -1.826 -0.606 -4.230; H -2.594 0.035 -3.041; O -2.074 -1.630 5.144; H -2.301 -1.335 6.038; H -1.142 -1.335 4.977; O -3.690 -3.402 1.619; H -4.615 -3.691 1.640; H -3.685 -2.491 2.006; O 0.470 -1.005 4.353; H 0.378 -0.320 3.669; H 0.550 -1.843 3.842; O -2.131 -4.163 3.888; H -2.715 -4.010 3.113; H -2.216 -3.344 4.423; O -3.752 -0.160 -1.563; H -4.540 0.182 -1.086; H -3.658 -1.116 -1.336; O -5.688 1.056 0.039; H -6.397 0.505 0.407; H -6.144 1.810 -0.370; O -3.021 -4.682 -2.767; H -2.353 -5.372 -2.628; H -3.866 -5.160 -2.776"}], "run_times": ["a search by a learned potential (OrbMol-v2, with a cheap continuum), with single points by B3LYP-D4 in C-PCM water in PySCF, 3 runs (3 to 17 atoms): 18 to 173 s each on 8 vCPUs (AMD EPYC).", "relaxation of the likeliest forms by B3LYP-D4 in C-PCM water, in PySCF, 2 runs (13 to 14 atoms): 309 to 468 s each on 8 vCPUs (AMD EPYC).", "a search by a learned potential (OrbMol-v2, with a cheap continuum), with single points and forces by B3LYP-D4 in C-PCM water in PySCF, 2 runs (17 to 19 atoms): 210 to 342 s each on 8 vCPUs (Intel Xeon).", "relaxation of the likeliest forms by B3LYP-D4 in C-PCM water, in PySCF (3 atoms): 17 s on 4 vCPUs (AMD EPYC).", "vibrations by B3LYP-D4 in C-PCM water, in PySCF, 3 runs (3 to 11 atoms): 5 to 270 s each on 4 vCPUs (AMD EPYC, Intel Xeon).", "def2-TZVPD single points in PySCF, in four functionals in SMD water, and in ωB97M-V also in C-PCM and a vacuum, 9 runs (1 to 14 atoms): 9 to 450 s each on 4 vCPUs (AMD EPYC).", "vibrations by B3LYP-D4 in C-PCM water, in PySCF, 2 runs (13 to 14 atoms): 154 to 165 s each on 16 vCPUs (AMD EPYC).", "a search for forms with more bound waters by a learned potential (OrbMol-v2, with a cheap continuum), with single points by B3LYP-D4 in C-PCM water in PySCF, 2 runs (16 to 17 atoms): 43 to 46 s each on 8 vCPUs (AMD EPYC).", "a search of outer waters by a learned potential (OrbMol-v2, with a cheap continuum), 5 runs (37 to 50 atoms): 419 to 1,126 s each on 32 vCPUs (AMD EPYC).", "relaxation with outer waters by B3LYP-D4 in C-PCM water, in PySCF, 7 runs (37 to 50 atoms): 310 to 1,431 s each on 16 vCPUs (AMD EPYC, Intel Xeon).", "a search of outer waters by a learned potential (OrbMol-v2, with a cheap continuum), with a closed-shell stand-in for the centre, 2 runs (49 to 50 atoms): 1,103 to 1,335 s each on 32 vCPUs (AMD EPYC).", "vibrations with outer waters by B3LYP-D4 in C-PCM water, in PySCF, 7 runs (37 to 50 atoms): 642 to 2,050 s each on 32 vCPUs (AMD EPYC, Intel Xeon).", "def2-TZVPD single points in PySCF, in three functionals in SMD water, 2 runs (49 to 50 atoms): 1,097 to 1,307 s each on 16 vCPUs (AMD EPYC).", "single point by B3LYP-D4 in C-PCM water, in PySCF (1 atoms): 11 s on 4 vCPUs (AMD EPYC).", "def2-TZVPD single points in PySCF, in three functionals in SMD water, 3 runs (37 atoms): 535 to 639 s each on 8 vCPUs (AMD EPYC, Intel Xeon)."]}